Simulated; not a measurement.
{"material": "amorphous Si₅₈Ca₂₃B₁₂Al₇ oxide", "family": "silicate glasses and oxynitrides", "design": {"base": "Si", "second": "Ca", "second_percent": 23, "third": "Al", "third_percent": 7, "fourth": "B", "fourth_percent": 12, "nitrogen": 0}, "nominal_atomic_percent": {"Al": 2.62, "B": 4.49, "Ca": 8.6, "O": 62.62, "Si": 21.68}, "method": "One cell of this glass, which learned potentials quenched from the melt and DFT then relaxed. One cell's values scatter about the glass's. Springs kept the hot anions from pairing. So fast a quench leaves more disorder than a real glass has, and the composition may really crystallise or unmix. VASP then calculated the cells in r²SCAN+rVV10 at one k-point, without spin. A cell counts as relaxed if no force is over 0.15 eV/Å. A learned potential proposes how the ions follow a strain or a field, and directions in which it slides are pinned. That can leave one cell's modulus a fifth too high. The moduli are Voigt's averages, an upper bound. Neighbours are counted within 1.32 times the cation's usual distance to its three nearest anions, and their means are over the cations. The mean bond length averages each kind of bond's median. The formation energy is from the elements' crystals and molecules, whose runs had their own cutoff and k-meshes, with no correction. The electrons' responses are plain r²SCAN's. The spectrum is of independent electrons on a finer mesh, with the empty bands raised by HSE06's shift. Tauc's line is fitted where α is 30,000 to 200,000 per cm, and no gap is given where it ends well below the cells' lowest transitions. The index is at 633 nm, from ε∞ in a finite field, with that spectrum's dispersion.", "check_against_measurements": {"summary": "Against measurements on dense films and bulk glasses of oxides and oxynitrides, this method's mean error, and its root-mean-square error in a change, were: density 1% low and 5% (45 cases); Young's modulus 18% low and 21% (29 cases); index 1% high and 3% (34 cases); dielectric constant κ 3% low and 37% (76 cases); Tauc gap 13% low and 23% (31 cases, and 1 with no value). Over amorphous materials of all sorts, they were 1% high and 2% for 50 bond lengths, and 1% high and 13% for 53 coordination numbers. No formation energy or thermal conductivity was compared.", "properties": {"density": {"bar": "met", "least_change_taken_as_resolved": "12%"}, "Young's modulus": {"bar": "missed, with an error in a change of 21% (23% among films), against a bar of 11% and 64% for predicting no change", "least_change_taken_as_resolved": "26%"}, "refractive index": {"bar": "missed, with an error in a change of 4.1% among films, against a bar of 3.5% and 19% for predicting no change", "least_change_taken_as_resolved": "7%"}, "dielectric constant κ": {"bar": "missed, with an error in a change of 37% (45% among films), against a bar of 15% and 90% for predicting no change", "least_change_taken_as_resolved": "57%"}, "Tauc gap": {"bar": "missed, with an error in a change of 23%, against a bar of 9% and 39% for predicting no change", "least_change_taken_as_resolved": "26%"}, "mean bond length": {"bar": "missed, with an error in a change of 2.7% among films, against a bar of 2% and 22% for predicting no change", "least_change_taken_as_resolved": "4%"}, "mean coordination number": {"bar": "missed, with an error in a change of 13% (15% among films), against a bar of 10% and 69% for predicting no change", "least_change_taken_as_resolved": "17%"}}}, "atoms_in_the_cell": {"Al": 2, "B": 4, "Ca": 9, "O": 62, "Si": 22}, "density_g_per_cm3": 2.698, "youngs_modulus_gpa": 83.869, "mean_coordination": 4.595, "mean_bond_length_angstrom": 1.899, "formation_energy_ev_per_atom": -3.044, "bulk_modulus_gpa": 55.076, "shear_modulus_gpa": 33.65, "failures": [], "structure_from_the_learned_potential": {"cubic_cell_side_angstrom": 10.884, "positions_angstrom": {"Al": [[2.932, 9.493, 1.77], [10.184, 1.871, 9.337]], "B": [[6.74, 5.767, 9.326], [6.711, 10.394, 7.308], [5.68, 5.216, 6.732], [9.893, 0.359, 4.118]], "Ca": [[2.578, 6.108, 5.621], [4.206, 1.185, 2.969], [7.931, 7.759, 7.015], [8.158, 3.991, 7.2], [0.595, 9.06, 6.292], [3.929, 9.785, 7.545], [5.149, 2.299, 5.75], [2.576, 0.648, 10.268], [1.549, 5.963, 2.267]], "O": [[5.915, 4.285, 1.991], [4.88, 7.417, 10.864], [4.523, 5.916, 3.752], [8.23, 3.395, 3.473], [6.239, 1.557, 3.814], [4.259, 3.269, 3.854], [0.964, 1.621, 8.865], [7.046, 6.763, 3.665], [10.169, 3.38, 10.249], [7.154, 7.07, 9.64], [0.259, 1.96, 1.39], [5.149, 8.437, 4.269], [8.062, 10.551, 7.039], [6.316, 4.219, 6.011], [4.925, 0.784, 9.874], [4.308, 10.802, 5.325], [4.458, 10.323, 1.234], [1.096, 6.702, 7.356], [8.005, 2.001, 5.688], [3.25, 9.308, 9.742], [0.213, 6.132, 9.495], [10.034, 0.276, 5.511], [10.564, 2.915, 4.233], [6.797, 0.686, 0.846], [1.782, 10.785, 1.406], [3.802, 3.995, 9.972], [9.465, 1.886, 7.717], [9.272, 5.861, 7.539], [3.308, 2.191, 0.935], [9.276, 0.908, 10.511], [6.531, 5.498, 8.028], [1.907, 10.827, 7.206], [0.854, 7.113, 4.066], [2.813, 6.684, 9.526], [1.878, 1.779, 3.48], [3.028, 8.474, 5.859], [9.584, 7.974, 5.366], [6.682, 4.82, 10.321], [5.953, 0.699, 7.507], [6.155, 9.211, 7.36], [9.41, 7.467, 2.737], [7.917, 2.993, 0.854], [1.352, 2.345, 6.068], [9.671, 5.446, 4.326], [8.097, 5.562, 1.529], [1.505, 4.157, 0.459], [0.046, 10.855, 3.334], [2.58, 7.939, 1.037], [7.156, 7.964, 1.306], [3.203, 2.232, 7.805], [5.307, 3.063, 8.274], [2.123, 4.47, 8.234], [10.415, 4.369, 2.023], [8.757, 0.782, 3.522], [4.255, 4.929, 7.141], [2.974, 9.635, 3.448], [3.496, 4.775, 1.707], [6.314, 9.496, 10.276], [10.034, 8.349, 8.06], [1.799, 4.42, 4.3], [7.246, 1.953, 9.459], [5.726, 6.555, 6.021]], "Si": [[5.604, 10.709, 0.177], [8.922, 0.945, 6.534], [7.895, 1.592, 0.04], [1.769, 1.518, 7.411], [0.982, 0.909, 2.39], [1.292, 2.938, 4.552], [5.64, 6.915, 4.448], [7.133, 4.405, 0.952], [3.863, 9.361, 4.764], [0.06, 3.452, 0.753], [7.933, 6.965, 2.321], [3.722, 3.806, 8.305], [6.395, 7.959, 10.764], [1.647, 5.906, 8.745], [10.128, 7.055, 4.193], [4.595, 4.485, 2.919], [7.728, 1.944, 4.028], [3.101, 3.705, 0.507], [3.358, 7.878, 10.465], [9.696, 4.075, 3.493], [5.814, 1.677, 8.814], [10.4, 6.811, 8.13]]}}, "structure_relaxed_by_dft": {"cubic_cell_side_angstrom": 10.837, "positions_angstrom": {"Al": [[2.905, 9.435, 1.759], [10.136, 1.872, 9.302]], "B": [[6.731, 5.736, 9.28], [6.669, 10.324, 7.273], [5.664, 5.205, 6.688], [9.83, 0.338, 4.075]], "Ca": [[2.571, 6.088, 5.589], [4.173, 1.162, 2.963], [7.899, 7.729, 6.989], [8.137, 3.969, 7.132], [0.595, 9.022, 6.269], [3.905, 9.748, 7.525], [5.104, 2.298, 5.736], [2.551, 0.633, 10.214], [1.532, 5.945, 2.257]], "O": [[5.889, 4.263, 1.986], [4.888, 7.371, 10.822], [4.5, 5.905, 3.73], [8.17, 3.403, 3.475], [6.183, 1.551, 3.798], [4.214, 3.253, 3.845], [0.969, 1.654, 8.839], [7.029, 6.756, 3.644], [10.096, 3.385, 10.197], [7.159, 7.039, 9.593], [0.254, 1.961, 1.375], [5.123, 8.429, 4.236], [8.024, 10.473, 7.008], [6.3, 4.209, 5.955], [4.894, 0.797, 9.844], [4.27, 10.781, 5.313], [4.433, 10.253, 1.232], [1.089, 6.666, 7.334], [7.954, 1.972, 5.665], [3.241, 9.253, 9.71], [0.223, 6.109, 9.484], [9.982, 0.254, 5.47], [10.504, 2.899, 4.223], [6.768, 0.674, 0.869], [1.764, 10.721, 1.376], [3.804, 3.979, 9.929], [9.433, 1.856, 7.679], [9.233, 5.831, 7.517], [3.285, 2.172, 0.94], [9.256, 0.883, 10.475], [6.506, 5.482, 7.981], [1.88, 10.78, 7.194], [0.871, 7.097, 4.074], [2.831, 6.626, 9.475], [1.858, 1.753, 3.463], [3.016, 8.438, 5.847], [9.532, 7.967, 5.345], [6.664, 4.787, 10.273], [5.929, 0.685, 7.478], [6.102, 9.146, 7.32], [9.404, 7.445, 2.717], [7.902, 2.972, 0.878], [1.353, 2.348, 6.042], [9.627, 5.438, 4.328], [8.073, 5.552, 1.516], [1.494, 4.151, 0.442], [0.026, 10.782, 3.287], [2.576, 7.87, 1.039], [7.153, 7.969, 1.294], [3.216, 2.206, 7.766], [5.312, 3.06, 8.229], [2.111, 4.422, 8.197], [10.362, 4.365, 2.021], [8.699, 0.785, 3.485], [4.235, 4.909, 7.095], [2.938, 9.608, 3.437], [3.474, 4.762, 1.697], [6.288, 9.468, 10.202], [9.985, 8.322, 8.049], [1.782, 4.412, 4.254], [7.229, 1.928, 9.436], [5.703, 6.545, 5.99]], "Si": [[5.576, 10.663, 0.183], [8.88, 0.917, 6.503], [7.878, 1.568, 0.066], [1.762, 1.525, 7.384], [0.966, 0.892, 2.362], [1.285, 2.926, 4.522], [5.62, 6.909, 4.418], [7.112, 4.385, 0.953], [3.835, 9.336, 4.748], [0.046, 3.452, 0.745], [7.921, 6.96, 2.303], [3.722, 3.785, 8.265], [6.396, 7.937, 10.706], [1.645, 5.86, 8.714], [10.095, 7.042, 4.185], [4.568, 4.467, 2.908], [7.671, 1.941, 4.006], [3.085, 3.686, 0.502], [3.362, 7.818, 10.422], [9.643, 4.069, 3.49], [5.799, 1.668, 8.778], [10.354, 6.785, 8.121]]}}, "run_times": ["melt and quench on the learned potential PET-MAD-S 1.6 (with VASP's single points, to correct its pressure), 6 runs (99 to 104 atoms): 6,591 to 7,510 s each on 4 vCPUs (AMD EPYC).", "r²SCAN+rVV10 relaxation in VASP, 6 runs (99 to 104 atoms): 354 to 1,878 s each on 16 vCPUs (AMD EPYC, Intel Xeon).", "r²SCAN response to a field in VASP, 4 runs (99 to 104 atoms): 1,113 to 4,263 s each on 16 vCPUs (AMD EPYC, Intel Xeon).", "r²SCAN+rVV10 force constants in VASP, 4 runs (99 to 104 atoms): 645 to 922 s each on 16 vCPUs (AMD EPYC).", "r²SCAN+rVV10 elastic constants in VASP, 6 runs (99 to 104 atoms): 843 to 1,816 s each on 16 vCPUs (AMD EPYC, Intel Xeon).", "HSE06 levels in VASP, 4 runs (99 to 104 atoms): 145 to 244 s each on 16 vCPUs (AMD EPYC, Intel Xeon).", "r²SCAN optical spectrum in VASP, 4 runs (99 to 104 atoms): 596 to 1,289 s each on 16 vCPUs (AMD EPYC, Intel Xeon).", "r²SCAN response to a field in VASP (again, by damped steps, as the Born charges had missed their sum rule) (104 atoms): 2,692 s on 16 vCPUs (AMD EPYC)."]}